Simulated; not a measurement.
{"formula": "NiRh2Se4", "space_group": "C2/m", "property": "surface energy and work function", "of": {"face": "(1 0 0)", "termination": "half a plane of Ni, with 2 Se at 1.40 Å beneath it as cut"}, "method": {"name": "r²SCAN on a slab", "program": "dft", "known_error": "In our r²SCAN tests on four faces of Fe and Ni, work functions were 0.25 to 1.0 eV too low, and Fe's mean surface energy matched measurement; other magnets' are untested."}, "notes": ["The slab was started in the crystal's magnetic order, and no other was tried at the face.", "The surface stress is rough: in our test on one face of a metal, it went from 0.8 to 1.9 N/m with the mesh and the thickness.", "The moments are sizes, for each element's outermost atoms, however deep those lie. Each is within a sphere whose radius is about 0.4 of its atom's shortest bond, so a change in that bond at the face changes the value by that alone.", "The cut leaves half of one plane on each side, and a face that ends in a whole plane can have very different values.", "The cut breaks 12.7 Ni–Se (2.53 to 2.54 Å) and 4.2 Ni–Rh (2.85 Å) bonds per nm², for the two new faces together.", "The slab is bare and stoichiometric. A learned potential (PET-OMat) chose its cut and starting positions, from which r²SCAN relaxed it. A reconstruction may have been missed, and no other thickness was tried.", "The remaining notes are on the crystal's structure and ground state.", "A real form can lie above another if it is made at high pressure or temperature. DFT can also misrank two forms, as r²SCAN puts rutile above anatase, and hcp Co above bcc.", "Without a U, r²SCAN can turn an insulating sulfide or selenide with moments into a metal, as r²SCAN did GaV₄S₈ in our tests, though most such metals had no gap in HSE06 either.", "r²SCAN can give a metal moments that are too large, or that the real one lacks, and can choose the wrong order."], "caution": "The crystal's structure or ground state is in some doubt; see the notes after the results.", "values": {"surface_energy_J_per_m2": 0.52, "work_function_eV": 4.69, "tensile_surface_stress_averaged_over_directions_N_per_m": 0.7, "outer_atoms_move_out_from_slab_middle_A": {"Ni": -0.37}, "moment_within_spheres_of_topmost_atoms_μB": {"Ni": 1.06}, "their_moment_within_spheres_in_the_crystal_μB": {"Ni": 1.07}}, "structure": {"cell": {"a": 12.594, "b": 3.683, "c": 6.402, "beta": 119.86}, "sites": [["Ni", "2a", 0, 0, 0], ["Rh", "4i", 0.2603, 0, 0.2732], ["Se", "4i", 0.1263, 0, 0.4543], ["Se", "4i", 0.3699, 0, 0.0309]], "relaxed_in": "r²SCAN", "starting_structure": "a measured one from the Crystallography Open Database", "slab": {"atoms": 28, "thickness_A": 10.9, "surface_cell": {"a": 7.39, "b": 7.39, "gamma": 59.8}}}, "ground_state": {"method": "r²SCAN", "program": "dft", "energy_above_hull_meV_per_atom": 49, "magnetic_order": "antiferromagnetic"}, "notes_on_the_results": {"notes": ["Another cut of this face gives 0.63 J/m², as the mean of its two sides.", "The remaining notes are on the crystal's structure and ground state.", "The crystal lies 49 meV per atom above another structure of this formula, one built by analogy with a form of NiRh₂S₄, in space group Fd-3m.", "A non-collinear magnetic order, of which none was calculated, is likely to be lower."]}, "run_times": {"this_property": ["The learned potential PET-OMat, first guess at the structure, which DFT may not use (14 atoms): 11 s on 4 vCPUs (AMD EPYC).", "The learned potential PET-OMat, screening and relaxations of candidate slabs, 3 runs (at most 96 atoms): from 47 s (1 face) to 4.5 min (16 faces) on 16 vCPUs, summing to 6.1 min.", "r²SCAN relaxation in a fixed cell, 5 runs (spin-polarised, cell with vacuum): from 35 s (28 atoms, 30 k-points, 6 steps) to 1.8 min (28 atoms, 25 k-points, 6 steps) on 16 vCPUs, summing to 6.0 min.", "r²SCAN single point, 8 runs (spin-polarised): from 29 s (14 atoms, 810 k-points) to 2.6 min (28 atoms, 384 k-points) on 16 vCPUs, summing to 8.3 min.", "Together these used 5.5 vCPU-hours.", "These runs were for 4 cuts of its faces together."]}}